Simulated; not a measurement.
{"formula": "In2GaSn3", "space_group": "C2/m", "property": "relaxed structure and formation energy", "method": {"name": "r²SCAN", "program": "dft", "known_error": "On alloys and other crystals with few anions or none in our tests, it missed measured formation enthalpies by 0.05 eV per atom and volumes by 1.5% on average. Its competing phases and elements may have used any of our builds. Put on one zero, their energies agreed within 0.13 meV per atom in nine of ten, but about one magnetic run in fifty ended in another state."}, "notes": ["A learned potential took the relaxation's first steps, and DFT finished it. No distortion of lower symmetry was looked for, except any that an order of spins or orbitals brings, so the crystal may be unstable against one.", "The values with spin–orbit coupling rest on a further run, with no atom moved. All the others leave it out.", "The hull is built from a list of measured and predicted phases of these elements, in the same method. Most of those were relaxed by a learned potential and then loosely by DFT, which in a few left the potential's cell as it was.", "The states at the Fermi level are averaged over about 0.1 eV.", "A label such as In1 counts that element's sites, in the structure's order.", "The formation energy is relative to tetragonal In, α-Ga and grey Sn.", "Our list of phases has no other structure of this formula, so none was compared.", "r²SCAN puts grey tin, the reference for Sn, about 0.1 eV per atom too far below white tin, the metal (against the real difference in Mehl et al., arXiv:2010.07168). So a metal's formation energy can be about 0.1 eV too high for each Sn atom, as our fit to measured intermetallics also finds, with a wide scatter. That changes its energy above the hull only where elemental Sn is a competing phase."], "values": {"formation_energy_eV_per_atom": 0.11, "energy_above_hull_meV_per_atom": 110, "cohesive_energy_eV_per_atom": 2.79, "band_gap_eV": 0.0, "states_at_fermi_level_per_eV_per_atom": 0.45, "unenhanced_sommerfeld_coefficient_mJ_per_K2_per_mol_of_atoms": 1.07, "density_g_per_cm3": 6.82, "volume_Å3_per_atom": 26.58, "magnetic_order": "none", "formation_energy_with_spin_orbit_eV_per_atom": 0.11, "band_gap_with_spin_orbit_eV": 0.0, "states_at_fermi_level_with_spin_orbit_per_eV_per_atom": 0.45, "dimensions_of_bonding": 3, "is_polar": false, "nearest_neighbours_Å": {"Ga–Sn": 2.83, "In–Sn": 2.99}, "neighbours": {"In1": "6 Sn (2 at 3.00 and 4 at 3.12 Å) [octahedron, angles 83 to 97°]", "In2": "6 Sn (2 at 2.99 and 4 at 3.02 Å) [octahedron, angles 85 to 95°]", "In3": "6 Sn (2 at 3.04, 2 at 3.09 and 2 at 3.13 Å) [octahedron, angles 83 to 101°]", "Ga": "6 Sn (2 at 2.83, 2 at 2.84 and 2 at 2.85 Å) [octahedron, angles 83 to 94°]", "Sn1": "2 Ga at 2.84 Å and 4 In (1 at 2.99, 1 at 3.00 and 2 at 3.09 Å)", "Sn2": "2 Ga at 2.83 and 2.85 Å and 4 In at 3.02 to 3.13 Å"}, "shortest_distances_of_other_pairs_Å": {"Sn–Sn": 3.76, "In–In": 3.92}, "lowest_mixture_of_other_formulas": [{"formula": "Sn", "share_of_atoms": 0.5}, {"formula": "In", "share_of_atoms": 0.333}, {"formula": "Ga", "share_of_atoms": 0.167}], "energy_above_that_mixture_meV_per_atom": 110}, "structure": {"cell": {"a": 7.278, "b": 12.527, "c": 7.398, "beta": 108.94}, "sites": [["In", "2a", 0, 0, 0], ["In", "2d", 0, 0.5, 0.5], ["In", "4g", 0, 0.3436, 0], ["Ga", "4h", 0, 0.1699, 0.5], ["Sn", "4i", 0.2202, 0, 0.7206], ["Sn", "8j", 0.2465, 0.1762, 0.2693]], "relaxed_in": "r²SCAN", "before_relaxation": {"source": "a calculated one from the Alexandria database", "space_group": "C2/m", "cell": {"a": 7.136, "b": 12.948, "c": 7.566, "beta": 109.99}, "sites": [["In", "2a", 0, 0, 0], ["In", "2d", 0, 0.5, 0.5], ["In", "4g", 0, 0.3473, 0], ["Ga", "4h", 0, 0.1719, 0.5], ["Sn", "4i", 0.2115, 0, 0.7137], ["Sn", "8j", 0.2421, 0.176, 0.2676]]}}, "notes_on_the_results": {"notes": ["No moments survive from a start with parallel spins."]}, "run_times": {"relaxation_and_ground_state": ["The learned potential PET-MAD, first guess at the structure, which DFT may not use (12 atoms): 19 s on 4 vCPUs (Intel Xeon).", "r²SCAN single point, 2 runs (12 atoms): 25 s (5×5×5 k-mesh, light settings) and 33 s (30 k-points, spin-polarised) on 4 vCPUs (Intel Xeon).", "r²SCAN single point, 2 runs (12 atoms): 10 s (5×5×5 k-mesh, spin-polarised, light settings) and 13 s (288 k-points) on 16 vCPUs (Intel Xeon).", "r²SCAN relaxation, 2 runs (12 atoms, 8 steps): 10 s (5×5×5 k-mesh) and 51 s (288 k-points) on 16 vCPUs.", "r²SCAN single point with band energies (12 atoms, 160 k-points, bands at 241 k-points): 22 s on 16 vCPUs (Intel Xeon).", "r²SCAN single point with density of states (12 atoms, 63 k-points, 504-point k-mesh for the density of states): 7 s on 16 vCPUs (AMD EPYC).", "r²SCAN+SOC single point with density of states (12 atoms, 63 k-points, 504-point k-mesh for the density of states): 49 s on 16 vCPUs (Intel Xeon).", "Together these used 48 vCPU-minutes."]}}